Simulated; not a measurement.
{"formula": "Rb2CdInBr5", "space_group": "Cmc2_1", "property": "electric field gradients and quadrupole couplings", "method": {"name": "r²SCAN+rVV10", "program": "dft", "known_error": "In our tests on 74 crystals, 83 quadrupole couplings of various elements lay typically 10% from the measured ones, and within 25% four times in five, though small ones can be far off."}, "notes": ["The gradients are for atoms at rest. Vzz is the tensor's principal value of largest size. A coupling is the size of eQVzz/h, for the isotope's tabulated quadrupole moment Q (Stone, IAEA, INDC(NDS)-0833, 2021). A site's number counts its element's sites in the structure's order.", "Spin–orbit coupling is left out, which can move the gradients at and beside In. In our tests it moved some heavy elements' by next to nothing, and Bi's in Bi₂Se₃ by over half.", "The remaining notes are on the crystal's structure and ground state.", "The gap of a halide in r²SCAN+rVV10 is typically 25 to 35% too narrow, by our tests."], "caution": "Some of these results are doubtful; see the notes after them.", "values": {"sites": {"Rb1": {"Vzz_1e21_V_per_m2": -5.43, "asymmetry": 0.16, "isotope": "87Rb", "quadrupole_coupling_size_MHz": 17.5, "highest_NQR_line_MHz": 8.81}, "Rb2": {"Vzz_1e21_V_per_m2": -2.54, "asymmetry": 0.83, "isotope": "87Rb", "quadrupole_coupling_size_MHz": 8.19, "highest_NQR_line_MHz": 4.54}, "Cd": {"Vzz_1e21_V_per_m2": -8.35, "asymmetry": 0.3}, "In": {"Vzz_1e21_V_per_m2": -5.99, "asymmetry": 0.9, "isotope": "115In", "quadrupole_coupling_size_MHz": 112, "highest_NQR_line_MHz": 17.4}, "Br1": {"Vzz_1e21_V_per_m2": 14.9, "asymmetry": 0.38, "Vzz_axis": "towards a neighbouring Cd", "isotope": "79Br", "quadrupole_coupling_size_MHz": 111, "highest_NQR_line_MHz": 56.9}, "Br2": {"Vzz_1e21_V_per_m2": -13.2, "asymmetry": 0.54, "Vzz_axis": "along b", "isotope": "79Br", "quadrupole_coupling_size_MHz": 98.4, "highest_NQR_line_MHz": 51.5}, "Br3": {"Vzz_1e21_V_per_m2": -6.1, "asymmetry": 0.54, "Vzz_axis": "at 65° to its shortest bond (to Cd)", "isotope": "79Br", "quadrupole_coupling_size_MHz": 45.5, "highest_NQR_line_MHz": 23.8}, "Br4": {"Vzz_1e21_V_per_m2": 19.3, "asymmetry": 0.27, "Vzz_axis": "towards a neighbouring Cd", "isotope": "79Br", "quadrupole_coupling_size_MHz": 144, "highest_NQR_line_MHz": 73.0}, "Br5": {"Vzz_1e21_V_per_m2": -3.71, "asymmetry": 0.77, "Vzz_axis": "along a", "isotope": "79Br", "quadrupole_coupling_size_MHz": 27.7, "highest_NQR_line_MHz": 15.2}}}, "structure": {"cell": {"a": 4.267, "b": 19.484, "c": 15.279}, "sites": [["Rb", "4a", 0, 0.0809, 0], ["Rb", "4a", 0, 0.147, 0.3457], ["Cd", "4a", 0, 0.2253, 0.6115], ["In", "4a", 0, 0.4621, 0.1892], ["Br", "4a", 0, 0.0945, 0.5585], ["Br", "4a", 0, 0.2527, 0.9865], ["Br", "4a", 0, 0.3085, 0.2329], ["Br", "4a", 0, 0.3561, 0.6621], ["Br", "4a", 0, 0.4933, 0.8769]], "relaxed_in": "r²SCAN+rVV10", "starting_structure": "a calculated one from the Alexandria database"}, "ground_state": {"method": "r²SCAN+rVV10", "program": "dft", "energy_above_hull_meV_per_atom": 75, "magnetic_order": "none"}, "notes_on_the_results": {"notes": ["By Löwdin's projections, Br1's p orbital along the axis of Vzz holds 1.80 electrons, and the two across it 1.85 each on average; Br2's p orbital along the axis of Vzz holds 1.95 electrons, and the two across it 1.88 each on average; Br4's p orbital along the axis of Vzz holds 1.78 electrons, and the two across it 1.94 each on average. These counts move charge from anions to cations, so they compare only between sites with like neighbours, and to about 0.03 electron. In our tests an imbalance of under 0.2 electron followed the gradient poorly.", "Where the asymmetry is near 1, Vzz's sign and axis say little."]}, "run_times": {"this_property": ["r²SCAN+rVV10 single point with electric field gradients (18 atoms, 80 k-points): 25 s on 16 vCPUs (Intel Xeon).", "r²SCAN+rVV10 single point (18 atoms, 80 k-points): 17 s on 16 vCPUs (AMD EPYC).", "Together these used 11 vCPU-minutes."]}}